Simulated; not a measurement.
{"what": "The passage of one Se atom through graphene with a divacancy whose 4 rim atoms are replaced by N.", "series": ["Non-metal atoms through graphene with a divacancy whose 4 rim atoms are replaced by N (the atom changes)", "Se atoms through openings in graphene (the opening changes)"], "method": "Plane-wave PAW DFT in VASP 6.6.1, with Gaussian smearing of 0.05 eV, and a correction of the energy for the cell's dipole. Structures, and every value that names no other method, are from r²SCAN+rVV10 on a shifted 2×2 k-mesh, at its own lattice constant. Structures, paths and vibrations are on quicker settings (450 eV, coarser grids and softer datasets), and the values under energies are single points at 500 eV. At each minimum and top the next lower total moment was tried too. So was the next higher, if the free guest and the empty sheet have that much, if moments were opposed, or if the gap for turning a spin was under 1.2 eV. Where a low-lying state had two or more unpaired electrons on separate atoms, one start with those opposed was tried as well. The values of HSE06+D3(BJ), rev-vdW-DF2, RPBE+D3(0) are single points at those structures, from r²SCAN+rVV10's lowest spin state and any of another total within 0.4 eV, and not their own minima or saddles. D3 is added by the library dftd3, with no three-body term. Each value under energies includes the change that r²SCAN+rVV10 gave on a shifted 4×4 k-mesh. The periodic cell is neutral, with one guest, and the sheet free-standing, with no substrate or field. Spin is collinear, with no spin–orbit coupling. Energies are static, with no zero-point or thermal terms, except where they say so.", "search": "The learned potential PET-MAD-S 1.6 proposed the structures: it dropped the atom on up to ten spots of each face (or of one, where they're alike) and put it at 16 random places in the sheet, all within 2.5 Å of the defect's middle, and relaxed 1 way through, of which 1 had its minima relaxed in DFT. The minima and tops given here were then relaxed in r²SCAN+rVV10, with every atom free and the cell fixed, by our own optimiser. A hop's images were roughly relaxed across it, each with a spring to its proposed place, and its saddle was then converged with no spring. A saddle's order was tested only in the guest's own vibrations. The atom was also dropped into the widest channel in r²SCAN+rVV10 itself, and straight over the potential's best landing if that lay within the sheet and no other drop had reached it. The path is the lowest over all those hops, which may be joined through copies by symmetry. Hops that looked far lower than the highest weren't climbed. No path was tried on which the atom stays behind in place of one of the sheet's, or carries one away, so a lower route may exist.", "lab_check": "This kind missed its only measured barrier: r²SCAN+rVV10 gives 4.2 eV for H through flat graphene, four times the 1.0 eV that one lab infers for it (Sun et al., arXiv:1912.09220), perhaps of another process. H's binding to graphene is within 3% of a value inferred from its lifetime on graphite, and Si's bond in graphene's vacancy within 4% of its imaged length. Six of seven observed sites or moments are right. The exception is H on h-BN, which is seen on B in a thin film, and here rests unbonded. Nothing is checked for the chalcogenides, or for a barrier at a defect.", "known_errors": "The search can miss a lower path or minimum. Two random cases that were searched again, harder and from another seed, gave the same within 1 meV, which is too few to say how often. The cell's size is still untested for atoms. The other functionals are at the main one's lattice constant, so part of their spread is strain. In graphene and h-BN, RPBE gains about 0.8 eV for each Å by which the sheet's bonds lengthen in all, which can be most of a low barrier, and rev-vdW-DF2 a third of that. ", "definitions": "A minimum counts if the guest has pulled none of the sheet's atoms from its place and lies within 3.3 Å of the defect's axis, or else only where no other was found. A landing is the lowest such one that an atom dropped from that side relaxed into, which can lie within the sheet, or any lower one on the paths at over 0.5 Å from the middle on that side, if the way from there has the same top. A barrier is the path's top over that landing, so it leaves out the energy to get away again afterwards. The binding energy is the free atom's and the empty sheet's, less that of the deepest minimum that counts, which needn't lie on the path. A height is over the sheet's middle plane, as that lies about the atom. ", "empty_sheet": {"cell": "C66N4", "lattice_constant_A": 2.456, "faces_are_alike": true, "widest_straight_channel_radius_to_the_nuclei_A": 1.91, "buckling_A": 0.31, "cell_moment_muB": 0, "about": "It was relaxed from the lowest form that an earlier search, in our DFT code, had found from starts near the plain cut. One whose atoms have hopped to other sites could be lower.", "largest_move_as_the_opening_relaxed_A": 0.17}, "free_atom_moment_muB": {"r²SCAN+rVV10": 2.0, "HSE06+D3(BJ)": 2.0, "rev-vdW-DF2": 2.0, "RPBE+D3(0)": 2.0}, "outcome": "In r²SCAN+rVV10 no hump of the path rises 0.02 eV over its highest minimum, so that minimum is given as its top. In r²SCAN+rVV10 the top lies 1.3 eV under the free atom, so the barrier and any rate are only those of moving between two bound sites, and not of getting free. In r²SCAN+rVV10 the opening holds the atom 1.1 eV more tightly than the perfect sheet's face does, so getting away costs more than passing.", "energies": {"barrier_from_above_eV": {"r²SCAN+rVV10": 0.0, "HSE06+D3(BJ)": 0.0, "rev-vdW-DF2": 0.0, "RPBE+D3(0)": 0.0}, "binding_energy_eV": {"r²SCAN+rVV10": 1.31, "HSE06+D3(BJ)": 1.19, "rev-vdW-DF2": 1.6, "RPBE+D3(0)": 0.66}, "top_over_the_free_atom_eV": {"r²SCAN+rVV10": -1.31, "HSE06+D3(BJ)": -1.19, "rev-vdW-DF2": -1.6, "RPBE+D3(0)": -0.66}, "deepest_minimum_over_an_adatom_on_the_perfect_sheet_eV": {"r²SCAN+rVV10": -1.11, "HSE06+D3(BJ)": -0.97, "rev-vdW-DF2": -1.36, "RPBE+D3(0)": -0.44}, "top_over_an_adatom_on_the_perfect_sheet_eV": {"r²SCAN+rVV10": -1.11, "HSE06+D3(BJ)": -0.97, "rev-vdW-DF2": -1.36, "RPBE+D3(0)": -0.44}}, "agreement": {"barrier_from_above": "The 4 functionals span 0.000 eV, and agree on the sign.", "binding_energy": "The 4 functionals span 0.94 eV (72% of r²SCAN+rVV10's value), and agree on the sign.", "top_over_the_free_atom": "The 4 functionals span 0.94 eV (72% of r²SCAN+rVV10's value), and agree on the sign."}, "landing_from_above": {"height_A": 0.09, "nearest_neighbours_A": {"N": [2.0, 2.01, 2.01, 2.01]}, "moment_in_the_guest's_paw_sphere_muB": 0.06, "guest_bader_charge_e": 1.0, "largest_move_of_a_sheet_atom_A": 0.29, "cell_moment_muB": {"r²SCAN+rVV10": 0.96, "HSE06+D3(BJ)": 0.0, "rev-vdW-DF2": 0.67, "RPBE+D3(0)": 0.79}, "about_the_moments": "On the finer k-mesh r²SCAN+rVV10 gives the cell 0.26 μB, so these moments come partly from the coarser one."}, "top_of_the_path": {"height_A": 0.09, "nearest_neighbours_A": {"N": [2.0, 2.01, 2.01, 2.01]}, "moment_in_the_guest's_paw_sphere_muB": 0.06, "guest_bader_charge_e": 1.0, "largest_move_of_a_sheet_atom_A": 0.29, "cell_moment_muB": {"r²SCAN+rVV10": 0.96, "HSE06+D3(BJ)": 0.0, "rev-vdW-DF2": 0.67, "RPBE+D3(0)": 0.79}, "about_the_moments": "On the finer k-mesh r²SCAN+rVV10 gives the cell 0.26 μB, so these moments come partly from the coarser one.", "energy_of_deforming_the_sheet_alone_eV": 0.79}, "path": {"about": "From above to below, in r²SCAN+rVV10 on the quicker settings and the coarser mesh. Energies count from the landing from above, and the images' include the smearing's entropy. Images are only roughly relaxed, on springs, and can lie a few per cent over a saddle. Of two humps in a hop that mirror each other only one was climbed.", "steps": [{"minimum_eV": 0.0, "height_A": 0.09, "nearest_neighbours_A": {"N": [2.0, 2.01, 2.01, 2.01]}}, {"hop": "climbed", "top_eV": "at one of its ends", "images_height_A": [0.09, 0.04, 0.0, -0.05, -0.09], "images_eV": [0.0, 0.0, 0.0, 0.0, 0.0], "images_cell_moment_muB": [1.0, 1.0, 1.0, 1.0, 1.0]}, {"minimum_eV": 0.0, "height_A": -0.09, "nearest_neighbours_A": {"N": [2.0, 2.01, 2.01, 2.01]}}], "crosses_this_far_from_the_axis_A": 0.0}, "structures": {"about": "Cartesian positions in Å, from r²SCAN+rVV10, of the guest and then of 24 of the sheet's atoms about its way.", "cell": [[14.737, 0.0, 0.0], [-7.368, 12.762, 0.0], [0.0, 0.0, 14.0]], "empty": ["C -1.75 2.47 -0.07", "N -0.57 1.83 -0.16", "C -1.82 3.90 -0.04", "C 1.82 -3.90 0.04", "N 0.57 -1.83 0.15", "C 1.75 -2.47 0.07", "N 1.87 0.42 -0.16", "C 3.02 -0.28 -0.07", "C 0.58 2.49 -0.13", "C 1.87 1.75 -0.13", "C 0.62 3.92 -0.06", "C 2.99 -1.72 0.00", "C 4.29 0.38 -0.04", "C 3.08 2.50 -0.06", "C -4.29 -0.38 0.04", "C -4.31 -1.79 0.05", "C -3.08 -2.50 0.06", "C -3.02 0.28 0.07", "N -1.87 -0.42 0.15", "C -2.99 1.73 0.00", "C -0.62 -3.92 0.06", "C 0.60 -4.62 0.05", "C -1.87 -1.75 0.13", "C -0.58 -2.49 0.13"], "landing_from_above": ["Se 0.00 0.00 0.17", "C -1.77 2.50 0.07", "N -0.56 1.93 0.12", "C -1.82 3.92 0.02", "C 1.82 -3.92 0.02", "N 0.56 -1.93 0.11", "C 1.77 -2.50 0.07", "N 1.95 0.48 0.12", "C 3.05 -0.29 0.07", "C 0.64 2.56 0.07", "C 1.90 1.84 0.07", "C 0.64 3.96 0.00", "C 3.00 -1.73 0.07", "C 4.31 0.38 0.02", "C 3.11 2.54 0.00", "C -4.30 -0.38 0.02", "C -4.32 -1.80 -0.01", "C -3.11 -2.54 0.00", "C -3.05 0.29 0.07", "N -1.95 -0.48 0.11", "C -3.00 1.73 0.07", "C -0.64 -3.96 0.00", "C 0.60 -4.64 -0.01", "C -1.90 -1.84 0.06", "C -0.64 -2.56 0.06"], "top_of_the_path": ["Se 0.00 0.00 0.17", "C -1.77 2.50 0.07", "N -0.56 1.93 0.12", "C -1.82 3.92 0.02", "C 1.82 -3.92 0.02", "N 0.56 -1.93 0.11", "C 1.77 -2.50 0.07", "N 1.95 0.48 0.12", "C 3.05 -0.29 0.07", "C 0.64 2.56 0.07", "C 1.90 1.84 0.07", "C 0.64 3.96 0.00", "C 3.00 -1.73 0.07", "C 4.31 0.38 0.02", "C 3.11 2.54 0.00", "C -4.30 -0.38 0.02", "C -4.32 -1.80 -0.01", "C -3.11 -2.54 0.00", "C -3.05 0.29 0.07", "N -1.95 -0.48 0.11", "C -3.00 1.73 0.07", "C -0.64 -3.96 0.00", "C 0.60 -4.64 -0.01", "C -1.90 -1.84 0.06", "C -0.64 -2.56 0.06"]}, "run_times": ["r²SCAN+rVV10 relaxations of the perfect sheet's unit in VASP, at eight lattice constants (2 atoms): 292 s on 8 vCPUs (AMD EPYC).", "r²SCAN+rVV10 relaxation in VASP, with any trials of other spin states, 6 runs (70 to 71 atoms): 997 to 15,207 s each on 16 vCPUs (AMD EPYC, Intel Xeon).", "a search for resting places and paths, by the learned potential PET-MAD-S 1.6 (71 atoms): 170 s on 8 vCPUs (AMD EPYC).", "r²SCAN+rVV10 relaxation of one image across its path, in VASP, 6 runs (71 atoms): 1,212 to 2,813 s each on 16 vCPUs (AMD EPYC, Intel Xeon).", "single points in VASP, with any trials of other spin states, by r²SCAN+rVV10, rev-vdW-DF2, RPBE+D3(0), 2 runs (70 to 71 atoms): 3,658 to 7,773 s each on 16 vCPUs (AMD EPYC, Intel Xeon).", "single points in VASP, with any trials of other spin states, by r²SCAN+rVV10, HSE06+D3(BJ), 2 runs (70 to 71 atoms): 1,982 to 7,773 s each on 32 vCPUs (AMD EPYC).", "single points in VASP, with any trials of other spin states, by r²SCAN+rVV10, 2 runs (70 to 71 atoms): 1,575 to 3,876 s each on 16 vCPUs (AMD EPYC).", "single points in VASP, with any trials of other spin states, by r²SCAN+rVV10, rev-vdW-DF2, RPBE+D3(0) (1 atoms): 511 s on 8 vCPUs (AMD EPYC).", "single points in VASP, with any trials of other spin states, by r²SCAN+rVV10, HSE06+D3(BJ) (1 atoms): 389 s on 8 vCPUs (AMD EPYC).", "single points in VASP, with any trials of other spin states, by r²SCAN+rVV10 (1 atoms): 141 s on 8 vCPUs (AMD EPYC)."]}